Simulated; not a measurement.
{"formula": "ICl", "space_group": "P2_1/c", "property": "relaxed structure and ground state", "method": {"name": "r²SCAN", "program": "dft", "spin_orbit_shift_from": {"band gap": "r²SCAN+SOC", "formation energy": "r²SCAN+SOC"}, "in_general": "The crystal is relaxed with density functional theory in a plane-wave PAW code, using r²SCAN, a meta-GGA functional, with spin. DFT starts from a learned potential's guess (PET-MAD or PET-OMat) where that lies near the starting structure, and from the starting structure too where the guess goes far. A few collinear magnetic orders are tried wherever a moment survives, and the relaxation keeps the starting symmetry unless such an order lowers it. All this is at 0 K, for perfectly ordered crystals, without zero-point energy, spin–orbit coupling, a Hubbard U or long-range dispersion forces."}, "structure": {"cell": {"a": 12.528, "b": 4.435, "c": 11.821, "beta": 114.58}, "sites": [["I", "4e", 0.1824, 0.1394, 0.1082], ["I", "4e", 0.2859, 0.5853, 0.8619], ["Cl", "4e", 0.0928, 0.1591, 0.3836], ["Cl", "4e", 0.4539, 0.7054, 0.3423]], "relaxed_in": "r²SCAN", "starting_structure": "a measured one from the Crystallography Open Database", "before_relaxation": {"space_group": "P2_1/c", "cell": {"a": 12.357, "b": 4.38, "c": 11.9, "beta": 117.45}, "sites": [["I", "4e", 0.179, 0.134, 0.091], ["I", "4e", 0.297, 0.632, 0.861], ["Cl", "4e", 0.084, 0.152, 0.378], ["Cl", "4e", 0.462, 0.642, 0.342]]}}, "values": {"volume_Å3_per_atom": 37.33, "density_g_per_cm3": 3.61, "formation_energy_eV_per_atom": -0.206, "cohesive_energy_eV_per_atom": 1.48, "band_gap_eV": 2.0, "least_direct_gap_eV": 2.11, "formation_energy_with_spin_orbit_eV_per_atom": -0.213, "band_gap_with_spin_orbit_eV": 1.93, "magnetic_order": "none"}, "measured": ["Measured at an unlisted temperature: a = 12.357 Å, b = 4.380 Å, c = 11.900 Å and β = 117.45° (Wyckoff, Crystal Structures, volume 1, 1963; COD 9008992). The relaxed volume is 4.5% larger. In the measured cell, the relaxed fractional coordinates put every atom within 0.30 Å of its measured place. One I atom's nearest Cl in the measured crystal lies at 2.44 Å, and in the relaxed one those two lie 2.57 Å apart. Either the calculation or the measurement may be at fault, since published coordinates are often much less sure than the cell."], "notes_on_the_results": {"notes": ["Relaxed ICl: space group P2_1/c, 16 atoms in the primitive cell, 37.33 Å³ per atom, 3.61 g/cm³", "Neighbours: I1 has 1 Cl at 2.57 Å and 1 I at 2.90 Å (Cl–I–I 179°). I2 has 2 Cl at 2.40 and 2.76 Å and 1 I at 2.90 Å. Cl1 has 2 I at 2.57 and 2.76 Å (102° apart). Cl2 has 1 I at 2.40 Å.", "The strongest bonds, judged by their lengths, form chains, and the shortest contact between those is Cl–Cl at 3.62 Å.", "DFT ends in this structure both from the starting structure and from a learned potential's guess.", "Formation energy: −0.206 eV per atom, from solid I₂ (space group Cmce) and Cl₂ molecules.", "Magnetism: no moments survive from a start with parallel spins.", "Band gap (r²SCAN): 2.00 eV, indirect, from the zone-boundary point k = (0.5, 0, 0) to a point near k = (0.42, 0, −0.54). At their nearest, the two edges' k-points lie 0.26 Å⁻¹ apart. The least direct gap is 2.11 eV, at a point near k = (0.56, 0.02, −0.33). Here k is in the reciprocal axes of the conventional cell.", "Band gap in r²SCAN, with spin–orbit coupling: 1.93 eV, against 2.00 eV without it. With it the least direct gap is 2.01 eV.", "In r²SCAN the coupling lowers the formation energy by 0.007 eV per atom, to −0.213."]}, "run_times": {"this_calculation": ["r²SCAN single point, 3 runs (16 atoms): from 6 s (15 k-points) to 17 s (24 k-points, spin-polarised) on 4 vCPUs (AMD EPYC), summing to 38 s.", "r²SCAN relaxation, 4 runs (16 atoms): from 8 s (15 k-points, 6 steps) to 20 s (18 k-points, 12 steps) on 16 vCPUs (AMD EPYC), summing to 56 s.", "r²SCAN single point with band energies, 3 runs (16 atoms, 18 k-points): from 10 s (bands at 26 k-points) to 18 s (bands at 62 k-points) on 16 vCPUs (Intel Xeon), summing to 42 s.", "r²SCAN+SOC single point with band energies (16 atoms, 15 k-points, bands at 15 k-points): 24 s on 16 vCPUs (AMD EPYC).", "Together these used 35 vCPU-minutes."]}}